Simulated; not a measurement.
{"fragment": "MoF3", "formula": "MoF3", "face": "Mo₅Si₃(110)", "about": "Part of a network of reactions for the thermal atomic layer deposition of Mo5Si3 on itself. The slab was cut from the crystal at rev-vdW-DF2's lattice (a = 9.661, c = 4.905 Å), and is 6.8 Å thick, with its lowest 39% of atoms held and Si outermost. In rev-vdW-DF2 it had the lowest surface energy of 18 endings of 3 low-index faces that aren't polar, each in its smallest cell, at chemical potentials midway between those of the film's equilibria with its two neighbouring solids. In rev-vdW-DF2's tests of this slab with Cl, CO and an adatom, a finer k-mesh than the energies' moved an energy of adsorption by up to 0.01 eV (0.7%), a wider cell (where the site was the same) by 0.010 eV (0.5%), and more held layers by 0.11 eV (5.8%), where the percentages are of those energies' mean size.", "method": "Plane-wave PAW DFT. rev-vdW-DF2 made the structures and vibrations, from starts that learned potentials proposed, and r²SCAN+rVV10, optB88-vdW and RPBE are single points on those structures. optB88-vdW is close kin to rev-vdW-DF2, so their agreement shows little, and RPBE has no dispersion, so it binds large fragments too weakly. A star marks what is adsorbed. Each fragment is alone in its cell on a clean face, where a film that grows is crowded and rough. Energies are electronic, with no zero-point energy unless they say so. The slab is Mo30Si24, with its lowest 21 atoms held, in a cell of 1.01 nm² by 22.5 Å, with a dipole correction. Its k-mesh is 2×2 shifted for structures and 3×3 for energies, which are extrapolated from a Gaussian smearing of 0.2 eV. Each energy had a search for lower electronic states. rev-vdW-DF2's also tested for a magnet, and the other methods have spin only where it found one. Free molecules and solids were relaxed in rev-vdW-DF2 too, in cells and meshes of their own, and each method has one cutoff for them and the slab. Atoms count as bonded within 1.22 times the sum of their covalent radii plus 0.1 Å, and hollows of different stacking aren't told apart. Wavenumbers are with the slab held still, so by the reduced mass the stretch of a bond to one of its atoms is too low, by up to about half where that atom is much the lighter.", "search": "The learned potential PET-MAD relaxed 112 starts, which were made by docking it at random sites. It then tried 64 changes to the lowest. Another learned potential relaxed 144 more starts. DFT relaxed 2 of the proposed structures.", "known_errors": ["Against 9 binding energies of H, O and small molecules on Ru, Rh and Ir, derived from measurements, the mean absolute error was 0.33 eV (29% of the mean size) in rev-vdW-DF2, 0.49 (43%) in r²SCAN+rVV10, 0.33 (29%) in optB88-vdW and 0.29 (25%) in RPBE. In rev-vdW-DF2, all of them were too strong. RPBE's error is mostly that of NH₃ and two alkanes, which it binds too weakly or not at all. In rev-vdW-DF2, 7 differences between them of over 0.2 eV (0.61 on average) were 25% off, and 100% had the right sign. So rev-vdW-DF2 missed our pass mark (0.2 eV and 25%, with differences under 50% off and 85% right in sign). Trends between faces are barely tested. No measured case had a halogen, a precursor or a large ligand, or was on Mo or a compound.", "In all 26 whole reactions that were checked against tabulated enthalpies (of metal halides, carbonyls and RuO₄), all four methods put the way from the gaseous precursor to the film too far uphill, by a mean 1.6 to 1.9 eV a molecule (47% to 57% of the mean size). Their spread doesn't show this error, and how it's shared among the steps is unknown.", "A random 75 early fragments were searched again, about three times as hard and from another seed. In rev-vdW-DF2 that found a state over 0.1 eV lower (3% of a mean formation energy) in 6 of them, by at most 0.8 eV. The larger ones among them had had about 50 to 65 starts on PET-MAD, where later ones have 112."], "first_starts_that_became_something_else_on_PET-MAD": {"MoF2* + F*": 13, "MoF* + 2 F*": 13}, "adsorption_energy_eV": {"reaction": "MoF3(g) → MoF3*", "unpaired_electrons_in_the_gas": 3, "rev-vdW-DF2": -3.4, "r²SCAN+rVV10": -3.35, "optB88-vdW": -3.34, "RPBE": -2.11, "range": "1.29 eV, 42% of their mean size (0.06 eV without RPBE)", "signs": "agree"}, "formation_energy_eV": {"reaction": "Mo(solid) + 3 HF(g) → MoF3* + 1.5 H2(g)", "rev-vdW-DF2": -1.89, "r²SCAN+rVV10": -2.21, "optB88-vdW": -2.17, "RPBE": -1.16, "range": "1.05 eV, 57% of their mean size (0.32 eV without RPBE)", "signs": "agree"}, "desorption": {"about": "Whole, by detailed balance with an ideal gas, assuming that every collision sticks with no barrier, on 15 sites a nm². It may react sooner. The adsorbate's atoms vibrate harmonically on a rigid slab, with imaginary modes and those under 50 cm⁻¹ raised to that, which understates the entropy of what is loosely bound.", "°C": [200, 300, 400], "rev-vdW-DF2_zero_point_change_on_adsorbing_eV": 0.05, "free_energy_of_adsorption_at_10_Pa_eV": {"rev-vdW-DF2": [-1.93, -1.64, -1.35], "r²SCAN+rVV10": [-1.89, -1.59, -1.31], "optB88-vdW": [-1.87, -1.58, -1.29], "RPBE": [-0.65, -0.36, -0.07]}, "log10_rate_constant_per_s": {"rev-vdW-DF2": [-16.8, -10.7, -6.4], "r²SCAN+rVV10": [-16.3, -10.2, -6.0], "optB88-vdW": [-16.2, -10.1, -6.0], "RPBE": [-3.1, 0.6, 3.2], "range": [13.7, 11.3, 9.6], "range_without_RPBE": [0.6, 0.6, 0.4]}}, "in_rev-vdW-DF2": {"bonded": "Mo to 3 Mo and 3 Si; F to 1 Mo (×2)", "bonds_to_the_slab_Å": {"Mo1–Si(s)": [2.46, 2.54, 2.54], "Mo1–Mo(s)": [3.05, 3.05, 3.12], "F2–Mo(s)": [2.12], "F4–Mo(s)": [2.12]}, "own_bonds_Å": {"Mo1–F2": 2.1, "Mo1–F3": 1.88, "Mo1–F4": 2.1}, "bader_charge_e": -0.72, "bader_charges_e": {"Mo1": 1.23, "F2": -0.68, "F3": -0.59, "F4": -0.68}, "work_function_eV": {"clean": 4.92, "with_it": 5.6}, "d_band_centre_of_the_bonded_atoms_when_clean_eV": -0.35, "largest_move_of_a_slab_atom_Å": 0.17, "wavenumbers_cm-1": "70 100 161 164 181 198 237 327 339 407 419 626", "poses_and_their_eV_above_it_on_the_structures_mesh": [["Mo to 3 Mo and 3 Si; F to 1 Mo (×2)", 0.0], ["Mo to 3 Mo and 3 Si; F to 2 Mo; F to 1 Si", 0.22]], "structure_Å": "Mo1 0.00 0.00 0.92; F2 1.15 -1.74 1.16; F3 -0.31 -0.34 2.74; F4 -1.82 1.02 1.16; Mo(s) 0.66 0.71 -2.05; Si(s) -1.05 -1.13 -1.00; Mo(s) -1.92 1.50 -0.90; Mo(s) 1.64 -1.81 -0.90; Si(s) 2.29 0.70 0.07; Si(s) 0.53 2.34 0.07"}, "run_times": ["a search for a fragment's poses with the learned potential PET-MAD (58 atoms): 572 s on 16 vCPUs (Intel Xeon).", "relaxations with a learned potential, and not DFT (58 atoms): 19 s on one shared H100.", "rev-vdW-DF2 relaxation of a slab, 3 runs (54 to 58 atoms): 20 to 171 s each on 16 vCPUs (AMD EPYC, Intel Xeon).", "rev-vdW-DF2 single point on a slab, with a search for lower electronic states, 3 runs (54 to 58 atoms): 14 to 251 s each on 16 vCPUs (AMD EPYC, Intel Xeon).", "r²SCAN+rVV10 single point on a slab, with a search for lower electronic states, 2 runs (54 to 58 atoms): 105 to 136 s each on 16 vCPUs (AMD EPYC, Intel Xeon).", "optB88-vdW single point on a slab, with a search for lower electronic states, 2 runs (54 to 58 atoms): 19 to 61 s each on 16 vCPUs (AMD EPYC, Intel Xeon).", "RPBE single point on a slab, with a search for lower electronic states, 2 runs (54 to 58 atoms): 16 to 28 s each on 16 vCPUs (AMD EPYC, Intel Xeon).", "rev-vdW-DF2 force constants of an adsorbate by finite differences in the DFT code (58 atoms): 333 s on 16 vCPUs (Intel Xeon)."]}